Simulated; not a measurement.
{"formula": "YCo3Sn2", "space_group": "P6/mmm", "property": "magnetic moments under pressure", "method": {"name": "r²SCAN, from cells of slightly less and more volume with the shape and atoms relaxed, at 0 K", "program": "dft", "known_error": "In our tests of r²SCAN on three strongly magnetic metals, the net moment's fall with pressure was within 12% of the measured one in two of them, but three times too small in YFe₂, and in 29 crystals whose d ln m/d ln V was 1 or more, another meta-GGA found no magnetic order in half, and typically differed by a factor of two in the rest."}, "notes": ["The values leave out spin–orbit coupling.", "The remaining notes are on the crystal's structure and ground state.", "r²SCAN puts the magnetic metals Cr, Fe and Co too low in energy beside many of their compounds, so one that has been made can seem unstable, most of all where that element is among its competing phases.", "r²SCAN can give a metal moments that are too large, or that the real one lacks, and can choose the wrong order."], "structure": {"cell": {"a": 5.498, "c": 4.019}, "sites": [["Y", "1a", 0, 0, 0], ["Co", "3g", 0.5, 0, 0.5], ["Sn", "2c", "1/3", "2/3", 0]], "relaxed_in": "r²SCAN", "starting_structure": "a guess, made by putting other elements into a known structure and scaling its cell"}, "values": {"log_moment_slope_with_log_volume": 1.13, "hydrostatic_bulk_modulus_GPa": 112}, "ground_state": {"method": "r²SCAN", "program": "dft", "energy_above_hull_meV_per_atom": 280, "magnetic_order": "antiferromagnetic"}, "notes_on_the_results": {"notes": ["With 2% less and more volume (steps of 0.02 in ln V), and the shape and atoms relaxed, in the same magnetic order, the pressure changes by +2.35 and −2.12 GPa, which is a bulk modulus of 112 GPa. Each 1% of volume changes a by 0.38% and c by 0.23%.", "The integral of the spin density's size, which is 0.83 μB per atom, changes by −2.30% when squeezed and by +2.23% when stretched, so d ln m/d ln V is 1.13."]}, "run_times": {"this_property": ["r²SCAN relaxation in a fixed cell, 5 runs (12 atoms, 486 k-points, spin-polarised, 1 step): 27 to 38 s each on 16 vCPUs (Intel Xeon), summing to 2.7 min."]}}